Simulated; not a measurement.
{"formula": "Mg8NiRh2", "space_group": "C2/m", "property": "relaxed structure and formation energy", "method": {"name": "r²SCAN", "program": "dft", "known_error": "On alloys and other crystals with few anions or none in our tests, it missed measured formation enthalpies by 0.05 eV per atom and volumes by 1.5% on average. Its competing phases and elements may have used any of our builds. Put on one zero, their energies agreed within 0.13 meV per atom in nine of ten, but about one magnetic run in fifty ended in another state."}, "notes": ["The hull is built from a list of measured and predicted phases of these elements, in the same method. Most of those were relaxed by a learned potential and then loosely by DFT, which in a few left the potential's cell as it was.", "In our tests the cohesive energies of 22 transition metals missed by 0.4 eV per atom on average, and a compound carries its elements' errors in proportion.", "The states at the Fermi level are averaged over about 0.1 eV.", "A label such as Mg1 counts that element's sites, in the structure's order.", "The formation energy is relative to hcp Mg, ferromagnetic fcc Ni and fcc Rh.", "Our list of phases has no other structure of this formula, so none was compared."], "caution": "Some of these results are doubtful; see the notes after them.", "values": {"formation_energy_eV_per_atom": -0.232, "energy_above_hull_meV_per_atom": 53, "cohesive_energy_eV_per_atom": 2.89, "band_gap_eV": 0.0, "states_at_fermi_level_per_eV_per_atom": 0.35, "unenhanced_sommerfeld_coefficient_mJ_per_K2_per_mol_of_atoms": 0.82, "density_g_per_cm3": 4.02, "volume_Å3_per_atom": 17.25, "magnetic_order": "none", "dimensions_of_bonding": 3, "is_polar": false, "nearest_neighbours_Å": {"Mg–Rh": 2.66, "Mg–Ni": 2.7}, "neighbours": {"Mg1": "3 Rh (2 at 2.66 and 1 at 2.72 Å), 1 Ni at 2.72 Å and 6 Mg at 2.93 to 3.00 Å", "Mg2": "3 Rh (1 at 2.66 and 2 at 3.13 Å), 1 Ni at 2.70 Å and 8 Mg at 2.83 to 3.13 Å", "Mg3": "3 Rh (1 at 2.77 and 2 at 2.82 Å), 8 Mg at 2.82 to 3.13 Å and 2 Ni at 2.93 Å", "Mg4": "2 Rh at 2.69 and 3.17 Å, 7 Mg at 2.79 to 2.95 Å and 2 Ni at 3.15 Å", "Ni": "12 Mg at 2.70 to 3.15 Å", "Rh": "11 Mg at 2.66 to 3.17 Å"}, "shortest_distances_of_other_pairs_Å": {"Rh–Rh": 3.52, "Ni–Rh": 3.54}, "lowest_mixture_of_other_formulas": [{"formula": "Mg44Rh7", "space_group": "F-43m", "share_of_atoms": 0.541, "formation_energy_eV_per_atom": -0.228, "structure_is_from": "the Materials Project"}, {"formula": "Mg2Rh", "space_group": "I4/mmm", "share_of_atoms": 0.323, "formation_energy_eV_per_atom": -0.429, "structure_is_from": "the Materials Project"}, {"formula": "MgNi2", "space_group": "P6_3/mmc", "share_of_atoms": 0.136, "formation_energy_eV_per_atom": -0.167, "structure_is_from": "the Materials Project"}], "energy_above_that_mixture_meV_per_atom": 53}, "structure": {"cell": {"a": 13.739, "b": 4.513, "c": 6.939, "beta": 118.09}, "sites": [["Mg", "4i", 0.1163, 0, 0.4436], ["Mg", "4i", 0.1732, 0, 0.9176], ["Mg", "4i", 0.3506, 0, 0.7941], ["Mg", "4i", 0.4629, 0, 0.2753], ["Ni", "2a", 0, 0, 0], ["Rh", "4i", 0.2881, 0, 0.3521]], "relaxed_in": "r²SCAN", "before_relaxation": {"source": "a calculated one from the Alexandria database", "space_group": "C2/m", "cell": {"a": 15.408, "b": 4.484, "c": 6.148, "beta": 109.28}, "sites": [["Mg", "4i", 0.1061, 0, 0.4406], ["Mg", "4i", 0.1592, 0, 0.939], ["Mg", "4i", 0.3041, 0, 0.7249], ["Mg", "4i", 0.479, 0, 0.2292], ["Ni", "2a", 0, 0, 0], ["Rh", "4i", 0.315, 0, 0.2997]]}}, "notes_on_the_results": {"notes": ["DFT reaches this structure both by itself and after a learned potential has taken the relaxation's first steps. No distortion of lower symmetry was looked for, except any that an order of spins or orbitals brings, so the crystal may be unstable against one.", "The crystal's relaxation moved far from the starting structure.", "No lower state came from starting with parallel or opposed spins."]}, "run_times": {"relaxation_and_ground_state": ["The learned potential PET-OMat, first guess at the structure, which DFT may not use (11 atoms): 10 s on 4 vCPUs (AMD EPYC).", "r²SCAN single point, 7 runs (11 atoms): from 11 s (200 k-points, light settings) to 16 s (240 k-points, light settings) on 4 vCPUs (AMD EPYC), summing to 1.7 min.", "r²SCAN single point, 7 runs: from 9 s (11 atoms, 200 k-points, spin-polarised, light settings) to 31 s (22 atoms, 120 k-points, spin-polarised, light settings) on 16 vCPUs (AMD EPYC), summing to 2.2 min.", "r²SCAN relaxation, 6 runs (11 atoms): from 5 s (72 k-points, 2 steps) to 20 s (243 k-points, 9 steps) on 16 vCPUs (AMD EPYC), summing to 74 s.", "r²SCAN single point with band energies (11 atoms, 240 k-points, bands at 368 k-points): 24 s on 16 vCPUs (AMD EPYC).", "Together these used 69 vCPU-minutes."]}}